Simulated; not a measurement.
{"formula": "KPaVO5", "space_group": "C2/c", "property": "refractive index and optical absorption", "method": {"name": "r²SCAN by independent particles, moved to HSE06's gap, without excitons, local fields, phonons or spin–orbit coupling", "program": "dft", "known_error": "We have no test on magnets, and in our tests on 54 other crystals with direct gaps over 1.2 eV, it missed the refractive index measured below the gap by 3% on average."}, "notes": ["HSE06 can hold up moments and open a false gap in a compound that is really a metal, as many with one d electron or a mixed valence are.", "The onsets share the error of HSE06's gap. In our tests on seven magnetic oxides of Ti or V, HSE06's gap was 0.9 to 2.2 eV wider than the measured one.", "Coordinates of k are in the reciprocal axes of the conventional cell.", "The remaining notes are on the crystal's structure and ground state.", "Few compounds of Pa have been made, so a missing competing phase is likelier than usual.", "r²SCAN can choose the wrong magnetic order, or give one to a crystal that really has none."], "caution": "Some of these results are doubtful; see the notes after them.", "values": {"refractive_index_at_long_wavelengths": 2.01, "electronic_permittivity": 4.05, "refractive_index_at_589_nm": 2.22, "refractive_index_at_589_nm_by_polarisation": {"at 11° from c": 2.03, "at 13° from a": 2.25, "along b": 2.36}, "birefringence_at_long_wavelengths": 0.146, "birefringence_at_589_nm": 0.329, "abbe_number": null, "onset_of_direct_absorption_at_1_per_μm_eV": 2.46, "onset_above_band_gap_eV": 0.16, "onset_of_direct_absorption_at_10_per_μm_eV": 2.47, "direct_absorption_at_589_nm_per_μm": 0, "efficiency_of_an_ideal_solar_cell_0.5_μm_thick_by_direct_absorption_percent": 12.2}, "structure": {"cell": {"a": 7.339, "b": 9.846, "c": 8.004, "beta": 114.22}, "sites": [["K", "4e", 0, 0.3338, 0.25], ["Pa", "4a", 0, 0, 0], ["V", "4e", 0, 0.6843, 0.25], ["O", "4e", 0, 0.0704, 0.25], ["O", "8f", 0.0846, 0.2055, 0.6177], ["O", "8f", 0.1858, 0.4291, 0.8971]], "relaxed_in": "r²SCAN", "starting_structure": "a calculated one from the Alexandria database"}, "ground_state": {"method": "r²SCAN", "program": "dft", "energy_above_hull_meV_per_atom": 69, "magnetic_order": "ferromagnetic"}, "notes_on_the_results": {"notes": ["Every transition is moved up by 2.06 eV, which makes the least direct gap 2.46 eV, as in HSE06. The band gap in HSE06 is 2.29 eV, and without phonons nothing is absorbed between the two.", "The transition across r²SCAN's least direct gap, at a point near k = (0.29, 1, −0.23), is forbidden or nearly so: its Kane energy 2|p|²/m is under 0.01 eV. No transition at that point up to 3.0 eV higher has a mean Kane energy of 1 eV. But absorption is strong just above that gap, so the transition across the least direct gap doesn't describe the edge.", "The polarisations' onsets lie close together: their spread, from where one reaches 1 per μm to where all do, is 0.03 eV.", "Up to 9 eV, the mean ε₂, smoothed by 0.1 eV, has peaks of 3.4 at 2.6 eV, 1.9 at 3.6 eV and 4.2 at 7.0 eV.", "The mean index rises by 0.2346 from 656 to 486 nm, for an Abbe number of 5.2, which doesn't count, since the crystal absorbs at or near those wavelengths.", "Sunlight (AM1.5G) offers 9.0 mA/cm² above the band gap of 2.29 eV, of which a film 500 nm thick on a mirror, with no reflection at its front, absorbs 6.7 by direct transitions. With only the radiative loss of a perfect absorber with that gap, a film's efficiency would be 12.2%. That is as uncertain as the absorption near the edge.", "The shift exceeds the gap that it corrects, so the strength of the absorption near the edge is uncertain. Where that absorption is strong, the index is uncertain too, even at long wavelengths. In a magnet one shift for all transitions is crude, and those within an ion's own shell, which colour many such crystals, are missing. If p, d or f levels of Pa form a band edge, spin–orbit coupling mixes them, which can brighten a weak or forbidden transition, though not one that parity forbids. r²SCAN misplaces the f levels of Pa, so the transitions from or to them are unreliable.", "The remaining notes are on the crystal's structure and ground state.", "Without a U, the gap in r²SCAN of a compound with moments on an open d shell can be several times too narrow."]}, "run_times": {"this_property": ["HSE06 single point with band energies (16 atoms, 30 k-points, bands at 6 k-points, spin-polarised): 5.7 min on 16 vCPUs (Intel Xeon).", "r²SCAN single point with independent-particle optics, 2 runs (16 atoms, 200 k-points, spin-polarised): 69 s (1 k-point for the optics, 54 empty bands) and 14 min (88 empty bands, k·p interpolation between the k-points) on 16 vCPUs (Intel Xeon).", "Together these used 5.7 vCPU-hours."]}}